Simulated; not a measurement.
{"formula": "C8H12N2O6", "space_group": "P2_1/c", "property": "band gap", "method": {"name": "HSE06, without phonons or spin–orbit coupling, but for the values that name the coupling", "program": "dft", "known_error": "In our tests on crystals of molecules or rare-gas atoms, HSE06's gap was 2 to 4.6 eV narrower than our G₀W₀'s and 3.8 narrower than one measured band gap, though 0.3 above one edge of absorption."}, "notes": ["Coordinates of k are in the reciprocal axes of the conventional cell."], "structure": {"cell": {"a": 5.313, "b": 10.809, "c": 8.303, "beta": 98.2}, "sites": [["C", "4e", 0.0684, 0.0502, 0.1455], ["C", "4e", 0.1458, 0.5953, 0.4561], ["C", "4e", 0.1454, 0.1016, 0.3126], ["C", "4e", 0.3126, 0.6959, 0.4092], ["H", "4e", 0.2242, 0.7136, 0.9185], ["H", "4e", 0.2383, 0.1618, 0.7443], ["H", "4e", 0.2799, 0.0561, 0.5345], ["H", "4e", 0.345, 0.6859, 0.283], ["H", "4e", 0.4944, 0.6953, 0.4887], ["H", "4e", 0.4934, 0.082, 0.7672], ["O", "4e", 0.1183, 0.2113, 0.3445], ["O", "4e", 0.2402, 0.0188, 0.4179], ["O", "4e", 0.3193, 0.088, 0.7072], ["N", "4e", 0.2086, 0.5428, 0.6017]], "relaxed_in": "r²SCAN+rVV10", "starting_structure": "a measured one from the Crystallography Open Database"}, "values": {"band_gap_eV": 4.04, "gap_type": "direct", "valence_top_at": "zone-boundary point k = (0.5, 0, 0)", "conduction_bottom_at": "zone-boundary point k = (0.5, 0, 0)", "least_direct_gap_eV": 4.04, "band_gap_with_spin_orbit_eV": 4.04}, "ground_state": {"method": "r²SCAN+rVV10", "program": "dft", "energy_above_hull_meV_per_atom": 162, "band_gap_eV": 3.04, "magnetic_order": "none"}, "notes_on_the_results": {"notes": ["Spin–orbit coupling doesn't change the gap in r²SCAN on this structure, and so is taken not to change HSE06's.", "The remaining notes are on the crystal's structure and ground state.", "Its volume ends 7% smaller than in the measured structure from which it began. The calculation leaves out thermal and zero-point expansion."]}, "run_times": {"this_property": ["HSE06 single point with band energies (56 atoms, 12 k-points, bands at 7 k-points): 40 s on 16 vCPUs (Intel Xeon).", "r²SCAN single point, 2 runs (56 atoms): 8 s (24 k-points) and 13 s (84 k-points) on 16 vCPUs (Intel Xeon).", "r²SCAN single point with band energies, 2 runs (56 atoms, 24 k-points): 13 s (bands at 21 k-points) and 23 s (bands at 79 k-points) on 16 vCPUs (Intel Xeon).", "r²SCAN+SOC single point with band energies (56 atoms, 24 k-points, with a search for the band edges over many further k-points): 36 s on 16 vCPUs (Intel Xeon).", "Together these used 35 vCPU-minutes.", "Of these, the runs added for a study of the band edges with spin–orbit coupling (methods run: r²SCAN, r²SCAN+SOC) used 25 vCPU-minutes.", "A calculation may also rest on runs that weren't added for it."]}}